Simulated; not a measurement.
{"formula": "Zn4TeSe3", "space_group": "P-43m", "property": "piezoelectric response", "method": {"name": "r²SCAN+rVV10, from the Berry phases and stresses of strained cells, the Born charges and the vibrations at Γ, at 0 K, with the response to a field in r²SCAN", "program": "dft", "known_error": "In our tests of r²SCAN on three crystals like wurtzite, d₃₃ was 2 to 20% from the measured one, and a soft crystal's coefficients, or those whose electrons' and atoms' parts largely cancel, can be much further off."}, "notes": ["The coefficients are the independent ones of one domain, in Voigt's notation, with x along a and y in the plane of a and b. e is for a held strain, and d for a free crystal.", "The values leave out spin–orbit coupling.", "The remaining notes are on the crystal's structure and ground state.", "The gap in r²SCAN+rVV10 is typically 20 to 30% too narrow, by our tests.", "With spin–orbit coupling a gap in r²SCAN+rVV10 is usually too narrow, so it needn't be nearer the real one than the gap without."], "caution": "Some of these results are doubtful; see the notes after them.", "values": {"largest_longitudinal_e_C_per_m2": 0.01, "largest_longitudinal_d_pC_per_N": 0.1, "largest_shear_d_pC_per_N": 0.2, "size_of_hydrostatic_d_pC_per_N": 0.0, "largest_longitudinal_g_mV_m_per_N": 1.2, "largest_thickness_coupling_k2_percent": 0.0, "largest_shear_thickness_coupling_k2_percent": 0.0, "largest_clamped_film_e31f_C_per_m2": 0.01, "largest_harvesting_figure_GPa": 0.0, "e_C_per_m2": {"e14": -0.01}, "d_pC_per_N": {"d14": -0.2}, "elastic_constants_GPa": {"C11": 86.6, "C12": 51.6, "C44": 38.9}}, "structure": {"cell": {"a": 5.754}, "sites": [["Zn", "4e", 0.2591, 0.2591, 0.2591], ["Te", "1a", 0, 0, 0], ["Se", "3c", 0, 0.5, 0.5]], "relaxed_in": "r²SCAN+rVV10", "starting_structure": "an ordered model of a disordered alloy, made by putting other elements into a structure from the Materials Project or the Crystallography Open Database and relaxing it with the learned potential PET-OMat"}, "ground_state": {"method": "r²SCAN+rVV10", "program": "dft", "energy_above_hull_meV_per_atom": 20, "magnetic_order": "none"}, "notes_on_the_results": {"notes": ["The longitudinal e is largest in size along [111], at −0.01 C/m². Of that, +0.79 comes from the electrons with the atoms held, and −0.80 from the atoms' shifts, to which the vibration at 201 cm⁻¹ (54% Zn and 37% Se, by kinetic energy) gives −0.68.", "A plate's most nearly longitudinal thickness vibration has a coupling k² of under 0.1%, however the plate is cut. A shear thickness vibration's k² is under 0.1% in any cut.", "In a film that its substrate holds in the plane, the transverse coefficient e₃₁,f, which is the charge on its faces for a stretch in the plane, is up to 0.01 C/m² in size, with the film's normal along [001]. The harvesting figure e₃₁,f²/ε is under 0.1 GPa.", "In size, the largest longitudinal d is 0.1 pC/N, along [111]. The largest voltage coefficient g of a plate with electrodes on its faces, which is d over the free crystal's permittivity, both along its normal, is 1.2 mV m/N, along [111]. The largest shear coefficient of any cut is 0.2 pC/N in size, with the field along [001], and the shear in the plane normal to the field. The crystal isn't polar, so an equal pressure on all sides gives no polarisation.", "No total e here reaches 0.1 C/m², and two programs' values can differ by 0.02 C/m², so e and the figures that follow from it are rough."]}, "run_times": {"this_property": ["r²SCAN+rVV10 finite-difference Γ-point phonons with their ground state (8 atoms, 5×5×5 k-mesh): 26 s on 16 vCPUs (AMD EPYC).", "r²SCAN DFPT permittivity and Born charges with their ground state (8 atoms, 5×5×5 k-mesh, 7×7×7 k-mesh for the density and further k-points of its own for the field's response): 69 s on 4 vCPUs (AMD EPYC).", "r²SCAN+rVV10 single point with Berry-phase polarisation, 3 runs (8 atoms, 6×6×6 k-mesh): 26 to 55 s each on 4 vCPUs (AMD EPYC), summing to 2.3 min.", "Together these used 21 vCPU-minutes."]}}